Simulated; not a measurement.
{"formula": "K3B6O10Cl", "space_group": "R3m", "property": "Seebeck coefficient against doping and temperature", "of": {"carriers": "electrons"}, "method": {"name": "Boltzmann equation at a constant relaxation time, on HSE06's bands with spin–orbit coupling, as our own script fitted them to its levels and r²SCAN's", "program": "The DFT code and BoltzTraP2 26.3.1", "known_error": "In our only tests with gaps over 1 eV in r²SCAN, on three oxides and TiCoSb, whose gaps reach 2.2 eV, it fell short of all 14 measured coefficients, typically by a third."}, "notes": ["BoltzTraP2 interpolated the bands from 62 k-points that symmetry leaves distinct, and misses further points near the edges by about 1 meV.", "Each mass is that of one parabolic band with as many electrons and the same conductivity or Seebeck coefficient.", "The values without an axis are for grains of all orientations side by side.", "While one sign of carrier conducts, the coefficient depends on how the relaxation time changes with energy, and not on its length. The second set of values has scattering in proportion to the density of states, which in doped crystals missed measurements by more, nearly always falling short, and sometimes had the wrong sign.", "The highest power factor is sought among the dopings of 10¹⁷ to 10²¹ per cm³ that give the coefficient the carriers' own sign, and leave the Fermi level within 0.5 eV of the gap.", "Doping only moves the Fermi level in the static crystal's bands, which is crude at 10²¹ per cm³. Phonon drag and polarons are left out, and whether the crystal can be so doped or so heated isn't calculated.", "The remaining notes are on the crystal's structure and ground state.", "The gap in r²SCAN is typically 20 to 30% too narrow, by our tests."], "caution": "Some of these results are doubtful; see the notes after them.", "values": {"net_doping_per_cm3": [1e+18, 1e+19, 1e+20, 1e+21], "seebeck_coefficient_microvolt_per_K": {"300 K": [-413, -222, -73, null], "600 K": [-503, -308, -131, null], "900 K": [-557, -360, -175, null]}, "seebeck_coefficient_with_scattering_by_density_of_states_microvolt_per_K": {"300 K": [-364, -178, -48, null], "600 K": [-455, -261, -94, null], "900 K": [-507, -311, -131, null]}, "seebeck_coefficient_by_axis_microvolt_per_K": {"a": {"300 K": [-413, -222, -73, null], "600 K": [-503, -307, -131, null], "900 K": [-557, -360, -175, null]}, "c": {"300 K": [-413, -222, -73, null], "600 K": [-504, -308, -132, null], "900 K": [-557, -360, -174, null]}}, "conductivity_over_relaxation_time_1e18_per_ohm_m_s": {"300 K": [0.052, 0.52, 5.0, null], "600 K": [0.05, 0.5, 4.9, null], "900 K": [0.049, 0.49, 4.8, null]}, "conductivity_over_relaxation_time_by_axis_1e18_per_ohm_m_s": {"a": {"300 K": [0.05, 0.5, 4.8, null], "600 K": [0.049, 0.49, 4.7, null], "900 K": [0.048, 0.47, 4.6, null]}, "c": {"300 K": [0.055, 0.55, 5.3, null], "600 K": [0.053, 0.53, 5.2, null], "900 K": [0.052, 0.52, 5.1, null]}}, "fermi_level_above_the_conduction_band_bottom_eV": {"300 K": [-0.06, 0.01, 0.14, null], "600 K": [-0.17, -0.05, 0.12, null], "900 K": [-0.31, -0.13, 0.1, null]}, "conductivity_mass_in_electron_masses": {"300 K": [0.54, 0.55, 0.57, null], "600 K": [0.56, 0.56, 0.58, null], "900 K": [0.57, 0.58, 0.59, null]}, "seebeck_mass_in_electron_masses": {"300 K": [0.54, 0.54, 0.54, null], "600 K": [0.54, 0.54, 0.55, null], "900 K": [0.55, 0.55, 0.55, null]}, "highest_power_factor_over_relaxation_time_1e10_W_per_m_K2_s": {"300 K": 3.0, "600 K": 8.4, "900 K": 15}, "doping_at_that_power_factor_per_cm3": {"300 K": 4e+19, "600 K": 1e+20, "900 K": 2e+20}, "seebeck_coefficient_at_that_power_factor_microvolt_per_K": {"300 K": -130, "600 K": -134, "900 K": -135}, "gap_of_these_bands_eV": 6.91}, "structure": {"cell": {"a": 10.073, "c": 8.86}, "sites": [["K", "9b", 0.1538, 0.8462, 0], ["B", "9b", 0.1506, 0.8494, 0.5538], ["B", "9b", 0.246, 0.754, 0.3354], ["O", "3a", 0, 0, 0.6601], ["O", "9b", 0.2228, 0.7772, 0.4925], ["O", "18c", 0.0994, 0.4319, 0.257], ["Cl", "3a", 0, 0, 0.2098]], "relaxed_in": "r²SCAN", "starting_structure": "a measured one from the Crystallography Open Database"}, "ground_state": {"method": "r²SCAN", "program": "dft", "energy_above_hull_meV_per_atom": 0, "magnetic_order": "none"}, "notes_on_the_results": {"notes": ["The bands are r²SCAN's, corrected by a fit to HSE06's own levels at 48 k-points. Near the edges the fit misses a point that is left out of it by about 16 meV, on average.", "The bands have a gap of 6.91 eV, against a gap of 6.09 eV in r²SCAN with spin–orbit coupling.", "Within 0.3 eV of their bottom, the conduction bands have minima at Γ (one valley). Near the valence band's top the fit misses one of HSE06's own levels by 84 meV.", "A null Seebeck coefficient at one doping is where the Fermi level would lie over 0.5 eV beyond the gap, which wasn't calculated."]}, "run_times": {"this_property": ["r²SCAN+SOC single point with band energies, 4 runs (20 atoms, 54 k-points): from 12 s (bands at 6 k-points) to 31 s (bands at 46 k-points) on 16 vCPUs (AMD EPYC), summing to 83 s.", "Gaussian-process model of a hybrid's correction to the bands, 4 runs: 1 to 2 s each on 4 vCPUs (AMD EPYC), summing to 6 s.", "HSE06+SOC single point with band energies, 3 runs (20 atoms, 3×3×3 k-mesh, light settings): from 4.2 min (bands at 12 k-points) to 5.8 min (bands at 18 k-points) on 16 vCPUs (AMD EPYC), summing to 15 min.", "BoltzTraP2, band interpolation and Boltzmann transport (20 atoms, 14 bands, 62 irreducible k-points): 5 s on 4 vCPUs (AMD EPYC).", "BoltzTraP2, band interpolation and search for valleys (20 atoms, 14 bands, 62 irreducible k-points): 3 s on 4 vCPUs (AMD EPYC).", "Together these used 4.3 vCPU-hours."]}}